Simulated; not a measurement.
{"material": "amorphous SiO₂/largely crystalline HfO₂ with an oxide layer of 75% Dy and 25% Ba", "family": "dipole layers between amorphous silica and largely crystalline hafnia", "design": {"dopant": "Dy", "codopant": "Ba", "share": 25}, "added_cations_1e14_per_cm2": {"Ba": 1.81, "Dy": 5.44}, "method": "Learned potentials made this structure. NEP89 quenched the two films, and PET-MAD relaxed them, and then, with every mass set to 25 u, melted the middle of the stack at 5000 K, held it at 3200 K for 4.5 ps, cooled it to 1400 K in 9 ps and then to 100 K, and relaxed it. r²SCAN in our DFT code at 500 eV (PAW, Γ point, dipole correction) then relaxed it for up to 12 steps, towards 0.12 eV/Å. Atoms tagged 0 stayed where the potentials put them, and those tagged 2 moved as one body. The undoped stacks' and crystalline oxides' values were calculated beforehand in our DFT code, with the same PAW files. A threshold shift is the vacuum step of a blank, which is the same stack with a layer of HfO₂, less this stack's. The learned potential is poor for open 4f shells, so it melted Y in place of Dy, and only the DFT relaxation tells the two apart. There Dy is trivalent, with its 4f electrons held in the core, so their levels are left out of the gap.", "check_against_measurements": "This method missed its check: for six elements, differences between mean shifts were 0.32 V off, where 0.25 was allowed and predicting no change gives 0.44. That supports a large change's direction, and not its size. The other quantities are unchecked. No measured shift was compared for Ba. Measured with Dy alone, in other stacks: about −0.25 V from a 1 nm cap, of which an unknown share reached the interface (Van Elshocht et al., Journal of Vacuum Science and Technology B 27, 209, 2009).", "limits": "There is no silicon channel, gate metal or fixed charge, and the layer was put at the interface by hand. The potentials have no explicit long-range electrostatics. PET-MAD's energies favour large dipoles more than r²SCAN's do, so it probably exaggerates differences between layers. The slab's free faces can set its gap. The melt's height is fixed by an assumed volume for each oxide, which the added thickness mostly repeats.", "note": "This is one small glass. Its step scatters from glass to glass by 0.6 to 1.2 V, depending on the layer, so only the mean of many is a prediction. A state's shares are as our DFT code divides it among the atoms, and another division would give other shares.", "caution": "Some of these results are doubtful; see the notes after them.", "zero_of_the_shifts": "The blank only adds HfO₂ to HfO₂, which should shift nothing, yet its vacuum step lies 0.26 ± 0.05 V from that of the stack with no layer, for an unknown cause. So the zero of these shifts is unsure by about that much, and those from the blank were mostly more negative than the measured ones.", "threshold_shift_of_all_cells_V": {"mean": -0.667, "standard_error": 0.075, "cells": 128, "mean_from_the_stack_with_no_layer": -0.402}, "r2SCAN": {"vacuum_step_hafnia_less_silica_eV": -1.26, "slab_gap_eV": 3.917, "highest_filled_state_shares": {"O": 0.95, "Si": 0.0, "Hf": 0.04, "Dy": 0.0, "Ba": 0.0}, "lowest_empty_state_shares": {"O": 0.44, "Si": 0.0, "Hf": 0.56, "Dy": 0.0, "Ba": 0.0}, "threshold_shift_V": -0.684, "largest_force_left_eV_per_angstrom": 0.646, "dopants": {"Ba": {"effective_coordination_number": 5.0, "oxygen_bond_angstrom": 2.709, "share_of_its_oxygens_on_Si": 0.8, "share_of_its_oxygens_on_Hf": 0.5}, "Dy": {"effective_coordination_number": 5.52, "oxygen_bond_angstrom": 2.28, "share_of_its_oxygens_on_Si": 0.54, "share_of_its_oxygens_on_Hf": 0.62}}, "Si_O_Si_bridges": 39, "oxygens_on_one_Si": 18, "O_O_bonds": 0}, "structure_from_the_learned_potentials": {"cell_angstrom": [10.5, 10.5, 29.0], "elements": "O O O O O Si Si O Si Si Si Si O O O O O O Si O O O Si O Si Si O Si Si O O O O O O Si O O O O Si O O O O Si Si Si O O O Si Si Si O O O O O O O Si O O O Si O O Si Si O O Hf Hf O Hf Hf O Hf O O O O O Hf O O O O Hf O O Hf Hf Hf Hf Hf O Hf O O Hf Hf O O O O O O O O Hf O O Hf O Hf O O O O O Hf O O Hf O O O O O Hf O O O O Hf O Hf O O O Hf O Dy Dy Dy O O O Ba Dy O Dy O O O Ba O O O Dy O", "tags": "1110001010101101001111000100110001011100111010110101001111011100011100002121211222111211111221211111222121112222222222212111111221222111211212221111111111111111111", "positions_angstrom": [[7.843, 0.454, 10.084], [1.327, 8.051, 9.608], [9.884, 4.063, 10.199], [3.056, 2.138, 5.144], [9.836, 2.84, 7.437], [6.588, 8.017, 8.394], [0.032, 8.029, 10.55], [6.633, 6.939, 7.19], [2.859, 8.267, 9.215], [5.746, 5.693, 6.702], [5.24, 2.092, 11.171], [9.728, 3.36, 5.883], [9.731, 9.365, 10.207], [1.187, 10.168, 13.56], [7.892, 8.933, 8.239], [4.455, 0.653, 11.047], [4.562, 0.267, 6.312], [6.863, 2.815, 7.377], [6.534, 7.61, 11.558], [1.204, 2.803, 11.953], [6.714, 1.884, 11.881], [6.513, 7.391, 9.896], [1.737, 2.535, 5.978], [1.404, 1.349, 7.054], [3.181, 6.99, 6.557], [0.083, 5.462, 9.881], [0.522, 5.616, 8.386], [4.098, 9.515, 7.178], [9.122, 2.251, 15.957], [2.549, 5.991, 13.098], [2.936, 9.624, 8.33], [5.341, 8.984, 8.067], [10.031, 4.957, 6.008], [9.29, 2.137, 11.563], [1.696, 6.51, 6.156], [0.108, 2.723, 10.787], [3.71, 8.551, 10.569], [0.567, 7.737, 12.091], [3.284, 7.019, 8.192], [5.412, 4.876, 8.063], [4.457, 9.62, 11.563], [0.534, 1.769, 9.548], [5.48, 6.685, 12.395], [1.871, 3.975, 6.746], [3.748, 9.419, 13.042], [6.883, 3.196, 5.782], [6.026, 8.606, 16.675], [2.633, 9.926, 14.233], [3.531, 8.483, 6.055], [2.695, 8.579, 15.177], [0.426, 2.668, 5.022], [1.108, 6.188, 12.415], [5.512, 3.273, 8.177], [0.095, 1.511, 8.01], [10.093, 3.236, 16.913], [6.002, 9.172, 11.733], [1.323, 5.545, 10.926], [7.949, 7.341, 12.253], [6.562, 4.777, 5.653], [8.636, 0.192, 12.841], [9.151, 3.09, 14.53], [8.721, 10.017, 9.091], [9.449, 0.382, 7.912], [4.343, 6.039, 5.977], [8.344, 2.953, 5.175], [8.061, 1.015, 11.61], [5.501, 2.747, 9.697], [8.888, 5.721, 15.564], [0.892, 5.282, 6.848], [4.426, 1.811, 5.935], [4.299, 2.592, 7.358], [5.72, 2.302, 5.087], [7.286, 1.827, 23.548], [0.291, 10.193, 19.465], [2.034, 0.684, 23.967], [0.082, 6.562, 20.127], [3.786, 1.834, 23.547], [5.876, 7.007, 19.817], [0.181, 4.72, 15.321], [2.03, 5.938, 23.975], [0.283, 3.087, 21.969], [9.034, 8.377, 23.916], [5.328, 4.553, 20.292], [6.207, 9.959, 15.794], [7.249, 5.284, 19.682], [5.538, 0.684, 23.971], [4.559, 4.947, 14.858], [3.221, 7.948, 18.922], [5.188, 3.097, 17.219], [7.604, 1.653, 20.025], [7.615, 1.948, 16.424], [0.281, 5.613, 22.16], [3.781, 7.088, 23.545], [3.827, 9.865, 19.307], [9.034, 9.745, 22.438], [8.9, 6.716, 17.272], [7.151, 8.708, 19.532], [2.167, 2.872, 18.628], [4.184, 3.016, 18.987], [0.451, 8.196, 19.14], [9.031, 5.936, 23.978], [0.283, 1.83, 23.548], [5.535, 9.748, 22.442], [3.966, 0.989, 18.039], [5.533, 5.94, 23.974], [2.085, 10.165, 20.36], [8.459, 7.036, 19.492], [3.98, 5.224, 18.218], [7.286, 0.362, 22.15], [5.533, 3.126, 23.922], [9.034, 3.122, 23.93], [2.033, 9.751, 22.439], [2.03, 8.379, 23.911], [0.282, 8.339, 21.958], [7.284, 7.084, 23.547], [0.282, 0.366, 22.152], [9.033, 4.494, 22.455], [7.293, 3.085, 21.969], [5.53, 8.38, 23.917], [1.318, 10.265, 17.763], [3.784, 8.34, 21.959], [7.034, 5.468, 17.671], [5.278, 5.098, 16.725], [1.946, 5.603, 20.318], [1.513, 5.939, 15.956], [6.044, 0.959, 17.202], [10.032, 8.086, 16.503], [7.288, 8.334, 21.96], [3.782, 5.612, 22.162], [5.617, 1.872, 19.782], [3.787, 0.366, 22.155], [5.533, 4.5, 22.452], [2.035, 3.125, 23.922], [7.298, 0.246, 18.577], [9.226, 4.884, 20.447], [7.424, 8.203, 17.434], [0.282, 7.086, 23.544], [1.476, 3.122, 14.835], [3.918, 6.358, 19.918], [9.032, 0.679, 23.968], [8.856, 9.664, 20.33], [7.285, 5.612, 22.161], [2.03, 4.498, 22.451], [3.785, 3.087, 21.965], [0.058, 1.531, 13.521], [1.57, 7.87, 17.068], [0.001, 3.471, 19.09], [9.76, 1.484, 19.534], [10.405, 5.712, 18.279], [7.822, 3.35, 19.161], [7.742, 4.811, 12.997], [4.155, 7.108, 14.071], [4.468, 3.089, 12.13], [1.83, 1.569, 16.66], [9.626, 6.731, 10.166], [10.125, 0.992, 15.68], [3.074, 0.754, 15.036], [9.337, 8.633, 14.082], [0.015, 5.43, 13.332], [5.385, 7.263, 16.017], [5.507, 9.667, 20.393], [3.058, 3.816, 13.481], [5.255, 9.253, 17.94]]}, "structure_after_r2SCAN": {"cell_angstrom": [10.5, 10.5, 29.0], "elements": "O O O O O Si Si O Si Si Si Si O O O O O O Si O O O Si O Si Si O Si Si O O O O O O Si O O O O Si O O O O Si Si Si O O O Si Si Si O O O O O O O Si O O O Si O O Si Si O O Hf Hf O Hf Hf O Hf O O O O O Hf O O O O Hf O O Hf Hf Hf Hf Hf O Hf O O Hf Hf O O O O O O O O Hf O O Hf O Hf O O O O O Hf O O Hf O O O O O Hf O O O O Hf O Hf O O O Hf O Dy Dy Dy O O O Ba Dy O Dy O O O Ba O O O Dy O", "tags": "1110001010101101001111000100110001011100111010110101001111011100011100002121211222111211111221211111222121112222222222212111111221222111211212221111111111111111111", "positions_angstrom": [[7.711, 0.478, 9.985], [1.286, 8.083, 9.667], [9.689, 4.102, 10.069], [3.056, 2.138, 5.144], [9.836, 2.84, 7.437], [6.588, 8.017, 8.394], [-0.073, 8.069, 10.533], [6.633, 6.939, 7.19], [2.811, 8.261, 9.21], [5.746, 5.693, 6.702], [5.095, 2.068, 11.136], [9.728, 3.36, 5.883], [9.685, 9.449, 10.21], [1.419, 10.583, 13.947], [7.892, 8.933, 8.239], [4.388, 0.598, 10.97], [4.562, 0.267, 6.312], [6.863, 2.815, 7.377], [6.372, 7.499, 11.48], [0.992, 2.885, 11.904], [6.557, 1.863, 11.871], [6.437, 7.321, 9.838], [1.737, 2.535, 5.978], [1.404, 1.349, 7.054], [3.181, 6.99, 6.557], [-0.108, 5.513, 9.817], [0.522, 5.616, 8.386], [4.098, 9.515, 7.178], [8.581, 2.07, 15.693], [2.212, 5.964, 13.074], [2.936, 9.624, 8.33], [5.341, 8.984, 8.067], [10.031, 4.957, 6.008], [9.113, 2.181, 11.438], [1.696, 6.51, 6.156], [-0.072, 2.796, 10.71], [3.663, 8.515, 10.565], [0.26, 7.763, 12.134], [3.284, 7.019, 8.192], [5.412, 4.876, 8.063], [4.424, 9.586, 11.529], [0.489, 1.812, 9.546], [5.238, 6.626, 12.243], [1.871, 3.975, 6.746], [3.736, 9.411, 13.016], [6.883, 3.196, 5.782], [5.564, 8.381, 16.398], [2.838, 9.924, 14.343], [3.531, 8.483, 6.055], [2.632, 8.507, 15.112], [0.426, 2.668, 5.022], [0.754, 6.184, 12.435], [5.512, 3.273, 8.177], [0.095, 1.511, 8.01], [9.41, 3.127, 16.697], [5.963, 9.102, 11.679], [1.05, 5.599, 10.938], [7.743, 7.137, 12.195], [6.562, 4.777, 5.653], [8.544, 0.174, 12.661], [8.809, 2.951, 14.283], [8.676, 10.05, 9.071], [9.449, 0.382, 7.912], [4.343, 6.039, 5.977], [8.344, 2.953, 5.175], [7.915, 1.053, 11.5], [5.448, 2.753, 9.696], [8.429, 5.606, 15.354], [0.892, 5.282, 6.848], [4.426, 1.811, 5.935], [4.299, 2.592, 7.358], [5.72, 2.302, 5.087], [6.693, 1.684, 23.239], [-0.224, 10.002, 19.096], [1.44, 0.541, 23.658], [-0.464, 6.344, 19.83], [3.192, 1.691, 23.239], [5.324, 6.798, 19.546], [-0.274, 4.572, 15.23], [1.437, 5.794, 23.666], [-0.31, 2.944, 21.66], [8.44, 8.234, 23.608], [4.759, 4.376, 20.002], [6.044, 9.52, 15.347], [6.701, 5.03, 19.419], [4.945, 0.54, 23.662], [4.214, 4.777, 14.603], [2.686, 7.721, 18.618], [4.691, 2.883, 16.989], [6.862, 1.37, 19.659], [7.015, 1.729, 15.894], [-0.312, 5.47, 21.852], [3.188, 6.944, 23.236], [3.241, 9.671, 18.926], [8.441, 9.602, 22.13], [8.393, 6.572, 17.081], [6.615, 8.464, 19.38], [1.629, 2.661, 18.304], [3.664, 2.785, 18.776], [-0.094, 7.991, 18.855], [8.438, 5.792, 23.669], [-0.31, 1.687, 23.239], [4.942, 9.605, 22.134], [3.45, 0.891, 17.855], [4.94, 5.796, 23.666], [1.526, 9.994, 20.051], [7.947, 6.82, 19.315], [3.459, 5.038, 17.919], [6.693, 0.219, 21.841], [4.94, 2.983, 23.614], [8.441, 2.979, 23.622], [1.439, 9.608, 22.13], [1.437, 8.235, 23.602], [-0.311, 8.196, 21.649], [6.691, 6.941, 23.238], [-0.311, 0.222, 21.844], [8.44, 4.351, 22.147], [6.7, 2.942, 21.66], [4.936, 8.237, 23.608], [1.036, 10.015, 17.489], [3.191, 8.196, 21.65], [6.57, 5.278, 17.429], [4.822, 4.857, 16.501], [1.383, 5.334, 20.019], [1.074, 5.821, 15.756], [5.313, 0.717, 16.538], [9.542, 7.958, 16.336], [6.695, 8.191, 21.652], [3.189, 5.469, 21.853], [4.922, 1.686, 19.822], [3.194, 0.222, 21.846], [4.94, 4.357, 22.144], [1.442, 2.982, 23.614], [6.446, 0.19, 18.141], [8.675, 4.624, 20.128], [6.846, 8.025, 17.358], [-0.312, 6.943, 23.236], [1.166, 2.97, 14.768], [3.37, 6.136, 19.607], [8.439, 0.536, 23.66], [8.248, 9.564, 20.0], [6.692, 5.468, 21.852], [1.437, 4.355, 22.143], [3.192, 2.944, 21.657], [-0.167, 1.495, 13.436], [1.148, 7.729, 16.814], [-0.502, 3.235, 18.828], [9.287, 1.247, 19.07], [9.872, 5.509, 17.985], [7.107, 3.102, 18.889], [7.287, 4.662, 12.968], [3.899, 6.99, 13.907], [4.234, 3.02, 12.065], [1.572, 1.359, 16.435], [9.49, 6.839, 10.009], [9.66, 0.857, 15.505], [3.588, 0.589, 15.252], [8.558, 8.643, 14.11], [-0.313, 5.318, 13.259], [5.038, 6.957, 15.83], [4.912, 9.443, 20.031], [2.658, 3.766, 13.291], [4.473, 9.202, 17.284]]}, "notes_on_the_results": {"known_limit": "Where our DFT code holds a lanthanide's 4f shell in the core, it uses pslibrary's PAW files with an added f projector. That projector was set by agreement with VASP, so a repeat in VASP isn't wholly independent. "}, "run_times": ["melt and quench of 2 cells with the learned potential PET-MAD, 64 runs (163 atoms): 2,041 to 4,757 s each on 4 vCPUs (AMD EPYC, Intel Xeon).", "r²SCAN relaxation in our DFT code, 128 runs (163 atoms): 119 to 1,450 s each on 16 vCPUs (AMD EPYC, Intel Xeon).", "HSE06 single point in our DFT code, 4 runs (163 atoms): 458 to 1,595 s each on 16 vCPUs (AMD EPYC, Intel Xeon)."]}